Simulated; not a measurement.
{"formula": "CaLu2S4", "space_group": "Pnma", "property": "elastic stiffness", "method": {"name": "r²SCAN, from the stresses under strains of about 1% with the atoms relaxed, at 0 K", "program": "dft", "known_error": "In our tests of r²SCAN on semiconductors and insulators without moments, the bulk modulus was typically 6% from the measured one (167 crystals), and the shear modulus 4%, mostly too high (57)."}, "notes": ["The constants are the independent ones, in Voigt's notation, with x along a and y in the plane of a and b.", "The first three moduli are a polycrystal's, as Hill's means of Reuss's and Voigt's bounds, and they give the sound speeds and the Debye temperature. The hydrostatic bulk modulus is a single crystal's, in the limit of zero pressure. The minimum conductivity is Cahill's estimate of what vibrations alone would carry in the same solid fully disordered, at high temperature, and isn't the crystal's.", "An elastically stable crystal can still have unstable vibrations.", "The remaining notes are on the crystal's structure and ground state.", "The gap in r²SCAN is typically 20 to 30% too narrow, by our tests."], "caution": "The crystal's structure or ground state is in some doubt; see the notes after the results.", "structure": {"cell": {"a": 12.756, "b": 3.824, "c": 12.949}, "sites": [["Ca", "4c", 0.1309, 0.25, 0.0841], ["Lu", "4c", 0.3522, 0.25, 0.2983], ["Lu", "4c", 0.3934, 0.25, 0.9179], ["S", "4c", 0.0317, 0.25, 0.8815], ["S", "4c", 0.2414, 0.25, 0.4739], ["S", "4c", 0.2833, 0.25, 0.7393], ["S", "4c", 0.4661, 0.25, 0.1186]], "relaxed_in": "r²SCAN", "starting_structure": "a measured one from the Crystallography Open Database"}, "values": {"bulk_modulus_GPa": 70.9, "shear_modulus_GPa": 38.7, "young_modulus_GPa": 98.2, "poisson_ratio": 0.27, "elastically_stable": true, "elastic_constants_GPa": {"C11": 117, "C12": 40.6, "C13": 51.7, "C22": 154, "C23": 33.9, "C33": 116, "C44": 26.1, "C55": 38.7, "C66": 48.6}, "density_g_per_cm3": 5.45, "hydrostatic_bulk_modulus_GPa": 70.7, "bulk_modulus_bounds_GPa": [70.7, 71.1], "shear_modulus_bounds_GPa": [37.3, 40.1], "universal_anisotropy_index": 0.37, "bulk_over_shear_modulus": 1.83, "young_moduli_along_x_y_z_GPa": [89.4, 137, 91.7], "linear_compressibilities_along_x_y_z_per_TPa": [4.81, 4.06, 5.27], "longitudinal_sound_speed_km_per_s": 4.74, "transverse_sound_speed_km_per_s": 2.67, "mean_sound_speed_km_per_s": 2.97, "debye_temperature_K": 312, "minimum_lattice_thermal_conductivity_W_per_m_K": 0.7}, "measured": ["Measured: density 5.41 g/cm³ (orthorhombic).", "Measured: density 5.43 g/cm³ (Yb3S4 type, X-ray density, X-ray diffraction)."], "ground_state": {"method": "r²SCAN", "program": "dft", "energy_above_hull_meV_per_atom": 0, "magnetic_order": "none"}, "notes_on_the_results": {"notes": ["The remaining notes are on the crystal's structure and ground state.", "Learned potentials relaxed some other structures of this formula and put them higher, and DFT didn't calculate them, so one may still be lower."]}, "run_times": {"this_property": ["r²SCAN relaxation in a fixed cell for the elastic constants, 3 runs (28 atoms, 32 k-points): from 57 s (2 steps) to 3.4 min (4 steps) on 4 vCPUs (Intel Xeon), summing to 6.0 min.", "r²SCAN relaxation in a fixed cell for the elastic constants (28 atoms, 32 k-points, 5 steps): 4 s on one H100 GPU.", "r²SCAN relaxation in a fixed cell for the elastic constants, 3 runs (28 atoms, 32 k-points, 4 steps): 37 to 52 s each on 16 vCPUs, summing to 2.2 min.", "Together these used 59 vCPU-minutes and 4 s of an H100."]}}